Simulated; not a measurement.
{"formula": "AgAlS2", "space_group": "P3m1", "property": "relaxed structure and formation energy", "method": {"name": "r²SCAN", "program": "dft", "known_error": "On compounds other than oxides and halides in our tests, it missed measured formation enthalpies by 0.06 eV per atom and volumes by 1.6% on average. Its competing phases and elements may have used one too. Put on one zero, their energies agreed within 0.13 meV per atom in nine of ten, but about one magnetic run in fifty ended in another state."}, "notes": ["A learned potential took the relaxation's first steps, and DFT finished it. No distortion of lower symmetry was looked for, except any that an order of spins or orbitals brings, so the crystal may be unstable against one.", "The hull is built from a list of measured and predicted phases of these elements, in the same method. Most of those were relaxed by a learned potential and then loosely by DFT, which in a few left the potential's cell as it was.", "In our tests the cohesive energies of 22 transition metals missed by 0.4 eV per atom on average, and a compound carries its elements' errors in proportion.", "A label such as S1 counts that element's sites, in the structure's order.", "The measured crystal that matches it was made under high pressure, and may be only metastable at normal pressure.", "The formation energy is relative to fcc Ag, fcc Al and orthorhombic S₈.", "A real form can lie above another if it is made at high pressure or temperature. DFT can also misrank two forms, as r²SCAN puts rutile above anatase, and hcp Co above bcc.", "r²SCAN puts Cu's and Ag's filled d levels too high, so such a compound's gap is typically 0.6 to 1.1 eV too narrow, and can close."], "values": {"formation_energy_eV_per_atom": -0.839, "energy_above_hull_meV_per_atom": 74, "cohesive_energy_eV_per_atom": 3.93, "band_gap_eV": 2.32, "gap_is_direct": false, "least_direct_gap_eV": 2.4, "density_g_per_cm3": 4.5, "volume_Å3_per_atom": 18.35, "magnetic_order": "none", "dimensions_of_bonding": 3, "is_polar": true, "nearest_neighbours_Å": {"Al–S": 2.38, "Ag–S": 2.42}, "neighbours": {"Ag": "4 S (1 at 2.42 and 3 at 2.71 Å) [AgS₄, with angles of 81 and 131°]", "Al": "6 S (3 at 2.38 and 3 at 2.46 Å) [AlS₆ octahedron, angles 87 to 95°]", "S1": "3 Al at 2.38 Å and 1 Ag at 2.42 Å", "S2": "3 Al at 2.46 Å and 3 Ag at 2.71 Å"}, "shortest_distances_of_other_pairs_Å": {"Ag–Ag": 3.52, "Al–Al": 3.52, "Ag–Al": 3.78}, "lowest_mixture_of_other_formulas": [{"formula": "Al2S3", "space_group": "I4_1/amd", "share_of_atoms": 0.556, "formation_energy_eV_per_atom": -1.244, "structure_is_from": "the Materials Project"}, {"formula": "Ag9AlS6", "space_group": "P1", "share_of_atoms": 0.444, "formation_energy_eV_per_atom": -0.32, "structure_is_from": "Alexandria"}], "energy_above_that_mixture_meV_per_atom": -5}, "measured": ["Measured at an unlisted temperature: a = 3.500 Å and c = 6.840 Å (Zeitschrift für Naturforschung B 29, 186, 1974; COD 7209296). That crystal was made under high pressure. The relaxed volume is 1.1% larger. In the measured cell, the relaxed fractional coordinates put every atom within 0.07 Å of its measured place.", "Measured on AgAlS2 (I-42d): band gap 3.13 eV (single crystal, room-temperature gap).", "Measured on AgAlS2 (chalcopyrite, I-42d): band gap 3.13 eV.", "Measured on AgAlS2 (chalcopyrite, I-42d): density 3.94 g/cm³.", "Measured: volume 18.14 Å³/atom (diffraction)."], "structure": {"cell": {"a": 3.517, "c": 6.852}, "sites": [["Ag", "1a", 0, 0, 0], ["Al", "1b", "1/3", "2/3", 0.4652], ["S", "1a", 0, 0, 0.6462], ["S", "1c", "2/3", "1/3", 0.2614]], "relaxed_in": "r²SCAN", "before_relaxation": {"source": "a measured one from the Crystallography Open Database", "space_group": "P3m1", "cell": {"a": 3.5, "c": 6.84}, "sites": [["Ag", "1a", 0, 0, 0], ["Al", "1b", "1/3", "2/3", 0.455], ["S", "1a", 0, 0, 0.641], ["S", "1c", "2/3", "1/3", 0.269]]}}, "notes_on_the_results": {"notes": ["Through its 4 S, Ag shares edges with 3 Al, and corners with 6 Ag (Ag–S–Ag 81°) and 6 Al. Through its 6 S, Al shares edges with 3 Ag and 6 Al, and corners with 6 Ag.", "The crystal lies 74 meV per atom above another structure of this formula, a measured one (COD 1509153) in space group I-42d. That structure has a formation energy of −0.913 eV per atom and 21.3 Å³ per atom, and is listed with 8 atoms in its primitive cell. On its own mesh of k-points, that structure's gap is 2.5 eV in r²SCAN.", "The relaxed crystal is itself among the listed phases, one from the Materials Project, and the Materials Project or the COD lists a sample in its space group.", "No moments survive from a start with parallel spins.", "The band gap is indirect, from a point near k = (0, 0.14, 0.06) to Γ. At their nearest, the two edges' k-points lie 0.30 Å⁻¹ apart. The least direct gap lies at Γ. Here k is in the reciprocal axes of the conventional cell."]}, "run_times": {"relaxation_and_ground_state": ["r²SCAN single point, 2 runs (4 atoms): 11 s (196 k-points, spin-polarised) and 11 s (576 k-points) on 4 vCPUs (Intel Xeon).", "r²SCAN relaxation (4 atoms, 196 k-points, 5 steps): 13 s on 4 vCPUs (Intel Xeon).", "r²SCAN single point with band energies, 3 runs (4 atoms, 196 k-points): from 6 s (bands at 101 k-points) to 11 s (bands at 15 k-points) on 4 vCPUs (Intel Xeon), summing to 23 s.", "Together these used 3.9 vCPU-minutes."]}}